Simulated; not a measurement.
{"formula": "YFe2Al10", "space_group": "Cmcm", "property": "magnetic ground state among collinear orders", "method": {"name": "r²SCAN", "program": "dft", "known_error": "On metals of V to Ni other than oxides and halides in our tests, it told rightly whether a magnet has a net moment or is an antiferromagnet in 82 of 96, made strong magnets' net moments 14% too large on average, and gave moments to 13 of 22 that have no magnetic order."}, "notes": ["The moments are spins alone, and a site's is that within a sphere whose radius is about 0.4 of its atom's shortest bond."], "caution": "Some of these results are doubtful; see the notes after them.", "structure": {"cell": {"a": 8.881, "b": 10.086, "c": 8.913}, "sites": [["Y", "4c", 0, 0.1251, 0.25], ["Fe", "8d", 0.25, 0.25, 0], ["Al", "8e", 0.2275, 0, 0], ["Al", "8f", 0, 0.1596, 0.5972], ["Al", "8f", 0, 0.3755, 0.0506], ["Al", "8g", 0.1506, 0.6288, 0.25], ["Al", "8g", 0.228, 0.3603, 0.25]], "relaxed_in": "r²SCAN", "starting_structure": "a calculated one from the Materials Project"}, "values": {"magnetic_order": "antiferromagnetic", "kind_of_order_is_decided_in_this_method": true, "net_moment_μB_per_formula_unit": 0.0, "site_moments_μB": {"Fe": [0.85, -0.85]}, "list_of_orders": [{"order": "the ground state's order (spins opposed in all of the Fe–Fe pairs at 4.43 Å, all at 4.45 Å and none at 5.04 Å)", "energy_meV_per_magnetic_atom": -5.1}, {"order": "spins opposed in all of the Fe–Fe pairs at 4.43 Å, half at 4.45 Å and none at 5.04 Å (0.7 μB on Fe)", "energy_meV_per_magnetic_atom": -2.1}, {"order": "spins opposed in all of the Fe–Fe pairs at 4.43 Å, none at 4.45 Å and none at 5.04 Å (0.6 μB on Fe)", "energy_meV_per_magnetic_atom": -0.3}, {"order": "spins opposed in none of the Fe–Fe pairs at 4.43 Å, all at 4.45 Å and all at 5.04 Å (0.3 μB on Fe)", "energy_meV_per_magnetic_atom": -0.2}, {"order": "no moments", "energy_meV_per_magnetic_atom": 0}]}, "measured": ["Measurements find no magnetic order, down to 50 mK, by specific heat, on a polycrystal (Khuntia et al., arXiv:1210.0326, 2012)."], "ground_state": {"method": "r²SCAN", "program": "dft", "energy_above_hull_meV_per_atom": 0}, "notes_on_the_results": {"notes": ["By their coarse meshes of k-points, the list's energies can be several meV off.", "Spins are opposed in all of the Fe–Fe pairs at 4.44 Å and in all at 4.46 Å. The spins form alternating (101) layers, 3.1 Å apart. Only some starts reach its moments, and DFT often gives such a metal moments that the real one lacks, so this one's may not be real.", "This is the lowest state found from 20 collinear starts. The list's distances and energies, per Fe, are from rougher runs with fewer k-points, on the structure relaxed from parallel spins. With the two compared states relaxed and with the full k-points, this state lies 5.6 meV per Fe below the state without moments. The list leaves out further states, from 0.0 up."]}}